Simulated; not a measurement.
{"formula": "Ba5Bi2O2", "space_group": "P4/mmm", "property": "electric field gradients and quadrupole couplings", "method": {"name": "r²SCAN+rVV10", "program": "dft", "known_error": "In our tests on 74 crystals, 83 quadrupole couplings of various elements lay typically 10% from the measured ones, and within 25% four times in five, though small ones can be far off."}, "notes": ["The gradients are for atoms at rest. Vzz is the tensor's principal value of largest size. A coupling is the size of eQVzz/h, for the isotope's tabulated quadrupole moment Q (Stone, IAEA, INDC(NDS)-0833, 2021, and for Bi arXiv:2503.19488). A site's number counts its element's sites in the structure's order. The gradients are calculated with harder PAW data than usual, which can change the gradients at elements other than Bi by about a tenth.", "Spin–orbit coupling is left out, which can move the gradients at and beside Bi. In our tests it moved some heavy elements' by next to nothing, and Bi's in Bi₂Se₃ by over half.", "The remaining notes are on the crystal's structure and ground state.", "Without spin–orbit coupling, the gap in r²SCAN+rVV10 of a compound of Pb, Bi or Po can be far wider than the real one, as it is in PbTe and Bi₂Te₃.", "With spin–orbit coupling a gap in r²SCAN+rVV10 is usually too narrow, so it needn't be nearer the real one than the gap without."], "structure": {"cell": {"a": 5.361, "c": 10.604}, "sites": [["Ba", "1a", 0, 0, 0], ["Ba", "4i", 0, 0.5, 0.28], ["Bi", "1c", 0.5, 0.5, 0], ["Bi", "1d", 0.5, 0.5, 0.5], ["O", "2g", 0, 0, 0.2409]], "relaxed_in": "r²SCAN+rVV10", "starting_structure": "a calculated one from the Alexandria database"}, "values": {"sites": {"Ba1": {"Vzz_1e21_V_per_m2": -27.9, "asymmetry": 0.0, "isotope": "137Ba", "quadrupole_coupling_size_MHz": 159, "highest_NQR_line_MHz": 79.5}, "Ba2": {"Vzz_1e21_V_per_m2": -16.4, "asymmetry": 0.42, "isotope": "137Ba", "quadrupole_coupling_size_MHz": 93.4, "highest_NQR_line_MHz": 48.1}, "Bi1": {"Vzz_1e21_V_per_m2": 13.8, "asymmetry": 0.0, "Vzz_axis": "along c", "isotope": "209Bi", "quadrupole_coupling_size_MHz": 140, "highest_NQR_line_MHz": 23.4}, "Bi2": {"Vzz_1e21_V_per_m2": 7.9, "asymmetry": 0.0, "Vzz_axis": "along c", "isotope": "209Bi", "quadrupole_coupling_size_MHz": 80.7, "highest_NQR_line_MHz": 13.4}, "O": {"Vzz_1e21_V_per_m2": -1.05, "asymmetry": 0.0, "isotope": "17O", "quadrupole_coupling_size_MHz": 0.651, "highest_NQR_line_MHz": 0.195}}}, "ground_state": {"method": "r²SCAN+rVV10", "program": "dft", "energy_above_hull_meV_per_atom": 42, "magnetic_order": "none"}, "notes_on_the_results": {"notes": ["By Löwdin's projections, Bi1's p orbital along the axis of Vzz holds 1.28 electrons, and the two across it 1.32 each on average; Bi2's p orbital along the axis of Vzz holds 1.26 electrons, and the two across it 1.34 each on average. These counts move charge from anions to cations, so they compare only between sites with like neighbours, and to about 0.03 electron. In our tests an imbalance of under 0.2 electron followed the gradient poorly."]}, "run_times": {"this_property": ["r²SCAN+rVV10 single point with electric field gradients (9 atoms, 128 k-points, 800 eV cutoff): 38 s on 4 vCPUs (AMD EPYC).", "r²SCAN+rVV10 single point (9 atoms, 128 k-points): 17 s on 4 vCPUs (AMD EPYC).", "Together these used 3.7 vCPU-minutes."]}}